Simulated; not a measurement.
{"formula": "C11H15N5O2", "space_group": "P-1", "property": "effective masses", "method": {"name": "r²SCAN+rVV10 without spin–orbit coupling or phonons, as the bare bands' conductivity masses, averaged over each edge's carriers at 300 K", "program": "The DFT code and BoltzTraP2 26.3.1"}, "notes": ["A carrier's mass is the harmonic mean over directions.", "The distance to the next band is the least at one k-point, among the states within 0.1 eV of the edge.", "A density-of-states mass gives the effective density of states at 300 K, and can lie under the conductivity mass where a band isn't parabolic.", "Values are capped at 50 mₑ. A heavier mass is only rough, and the interpolation's noise can make it far too light.", "Coordinates of k are in the reciprocal axes of the conventional cell.", "The remaining notes are on the crystal's structure and ground state.", "In a crystal of molecules, the gap in r²SCAN+rVV10 was typically 35 to 45% narrower than by G₀W₀ in our tests."], "structure": {"cell": {"a": 7.024, "b": 9.157, "c": 9.133, "alpha": 102.24, "beta": 91.53, "gamma": 101.29}, "sites": [["C", "2i", 0.0138, 0.2206, 0.1051], ["C", "2i", 0.1486, 0.7449, 0.4391], ["C", "2i", 0.1433, 0.1505, 0.1731], ["C", "2i", 0.1758, 0.172, 0.8887], ["C", "2i", 0.2189, 0.6558, 0.3006], ["C", "2i", 0.2606, 0.6453, 0.882], ["C", "2i", 0.2824, 0.0947, 0.0848], ["C", "2i", 0.3164, 0.0584, 0.312], ["C", "2i", 0.3729, 0.5766, 0.7544], ["C", "2i", 0.3799, 0.5769, 0.3378], ["C", "2i", 0.4762, 0.5071, 0.2002], ["H", "2i", 0.0789, 0.2006, 0.4656], ["H", "2i", 0.0956, 0.5754, 0.2345], ["H", "2i", 0.1601, 0.7567, 0.7231], ["H", "2i", 0.1845, 0.1816, 0.7725], ["H", "2i", 0.1779, 0.5567, 0.9325], ["H", "2i", 0.2715, 0.7374, 0.2312], ["H", "2i", 0.2683, 0.4974, 0.6689], ["H", "2i", 0.3593, 0.725, 0.9718], ["H", "2i", 0.3197, 0.4873, 0.3967], ["H", "2i", 0.3772, 0.0251, 0.4065], ["H", "2i", 0.3662, 0.4291, 0.1176], ["H", "2i", 0.4445, 0.6673, 0.7011], ["H", "2i", 0.4553, 0.4026, 0.8547], ["H", "2i", 0.4905, 0.6591, 0.4166], ["H", "2i", 0.4899, 0.0147, 0.8545], ["O", "2i", 0.0405, 0.2622, 0.5653], ["O", "2i", 0.2588, 0.8185, 0.5478], ["N", "2i", 0.0368, 0.2315, 0.9612], ["N", "2i", 0.1263, 0.7231, 0.8204], ["N", "2i", 0.167, 0.1265, 0.3159], ["N", "2i", 0.3039, 0.1015, 0.9406], ["N", "2i", 0.3912, 0.036, 0.1755]], "relaxed_in": "r²SCAN+rVV10", "starting_structure": "a measured one from the Crystallography Open Database"}, "values": {"electron_mass_mₑ": 21, "electron_masses_by_direction_mₑ": {"at 18° from a": 10, "at 17° from the normal to the ab plane": 30, "at 11° from the normal to the ac plane": "over 50"}, "electron_density_of_states_mass_mₑ": 13, "effective_density_of_conduction_states_at_300_K_per_cm3": 1.2e+21, "conduction_bottom_at": "near k = (0.29, −0.28, 0.39)", "distance_to_the_next_conduction_band_eV": 0.0, "hole_mass_mₑ": 5.1, "hole_masses_by_direction_mₑ": {"at 4° from a": 2.8, "at 13° from the normal to the ac plane": 4.5, "normal to the ab plane": "over 50"}, "hole_density_of_states_mass_mₑ": 5.4, "effective_density_of_valence_states_at_300_K_per_cm3": 3.2e+20, "valence_top_at": "zone-boundary point k = (0.5, 0, −0.5)", "distance_to_the_next_valence_band_eV": 0.11}, "ground_state": {"method": "r²SCAN+rVV10", "program": "dft", "energy_above_hull_meV_per_atom": 142, "magnetic_order": "none"}, "notes_on_the_results": {"notes": ["Electrons, whose edge lies at a point near k = (0.29, −0.28, 0.39): 9.96 mₑ at 18° from a, 30.1 at 17° from the normal to the ab plane and 86 at 11° from the normal to the ac plane, with a harmonic mean of 20.7. Their density-of-states mass, with all bands and valleys, is 13.3 mₑ. At the edge's own wavevector, the next band lies 0.15 eV higher. Among the states within 0.1 eV of the edge, that vertical distance falls to zero.", "Holes, whose edge lies at the zone-boundary point k = (0.5, 0, −0.5): 2.80 mₑ at 4° from a, 4.48 at 13° from the normal to the ac plane and 360 normal to the ab plane, with a harmonic mean of 5.14. Their density-of-states mass, with all bands and valleys, is 5.44 mₑ. At the edge's own wavevector, the next band lies 0.27 eV lower. Among the states within 0.1 eV of the edge, that vertical distance falls to about 0.11 eV.", "The remaining notes are on the crystal's structure and ground state.", "Its volume ends 6% smaller than in the measured structure from which it began. The calculation leaves out thermal and zero-point expansion."], "on_the_method": {"known_error": "We have no test on crystals of molecules or on bands as narrow as its electrons' and holes', whose masses depend strongly on the functional, and whose real carriers often hop as small polarons."}}, "run_times": {"this_property": ["r²SCAN+rVV10 single point with band energies, 6 runs (66 atoms, 18 k-points): from 10 s (bands at 1 k-point) to 1.8 min (bands at 287 k-points) on 16 vCPUs (Intel Xeon), summing to 5.1 min.", "BoltzTraP2, band interpolation and Boltzmann transport (66 atoms, 4 bands, 405 irreducible k-points): 5 s on 4 vCPUs (AMD EPYC).", "Together these used 81 vCPU-minutes."]}}